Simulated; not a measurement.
{"material": "amorphous SiO₂/largely crystalline HfO₂ with an oxide layer of 75% Y and 25% Lu", "family": "dipole layers between amorphous silica and largely crystalline hafnia", "design": {"dopant": "Y", "codopant": "Lu", "share": 25}, "added_cations_1e14_per_cm2": {"Lu": 1.81, "Y": 5.44}, "method": "Learned potentials made this structure. NEP89 quenched the two films, and PET-MAD relaxed them, and then, with every mass set to 25 u, melted the middle of the stack at 5000 K, held it at 3200 K for 4.5 ps, cooled it to 1400 K in 9 ps and then to 100 K, and relaxed it. r²SCAN at 500 eV (PAW, Γ point, dipole correction) then relaxed it for up to 12 steps, towards 0.12 eV/Å. Atoms tagged 0 stayed where the potentials put them, and those tagged 2 moved as one body. The undoped stacks' and crystalline oxides' values were calculated beforehand in the DFT code, with the same PAW files. A threshold shift is the vacuum step of a blank, which is the same stack with a layer of HfO₂, less this stack's.", "check_against_measurements": "This method missed its check: for six elements, differences between mean shifts were 0.32 V off, where 0.25 was allowed and predicting no change gives 0.44. That supports a large change's direction, and not its size. The other quantities are unchecked. No measured shift was compared for Lu. Measured with Y alone, in other stacks: −0.14 V for 0.1 nm of its oxide, and −0.22 V for 0.7 nm (Zheng et al., IEEE Transactions on Electron Devices, 2022).", "limits": "There is no silicon channel, gate metal or fixed charge, and the layer was put at the interface by hand. The potentials have no explicit long-range electrostatics. PET-MAD's energies favour large dipoles more than r²SCAN's do, so it probably exaggerates differences between layers. The slab's free faces can set its gap. The melt's height is fixed by an assumed volume for each oxide, which the added thickness mostly repeats.", "note": "This is one small glass. Its step scatters from glass to glass by 0.6 to 1.2 V, depending on the layer, so only the mean of many is a prediction. A state's shares are as the DFT code divides it among the atoms, and another division would give other shares.", "zero_of_the_shifts": "The blank only adds HfO₂ to HfO₂, which should shift nothing, yet its vacuum step lies 0.26 ± 0.05 V from that of the stack with no layer, for an unknown cause. So the zero of these shifts is unsure by about that much, and those from the blank were mostly more negative than the measured ones.", "threshold_shift_of_all_cells_V": {"mean": -0.288, "standard_error": 0.077, "cells": 128, "mean_from_the_stack_with_no_layer": -0.024}, "r2SCAN": {"vacuum_step_hafnia_less_silica_eV": -2.115, "slab_gap_eV": 3.907, "highest_filled_state_shares": {"Si": 0.03, "O": 0.94, "Hf": 0.0, "Y": 0.02, "Lu": 0.01}, "lowest_empty_state_shares": {"Si": 0.0, "O": 0.43, "Hf": 0.57, "Y": 0.0, "Lu": 0.0}, "threshold_shift_V": 0.489, "largest_force_left_eV_per_angstrom": 0.126, "dopants": {"Lu": {"effective_coordination_number": 5.05, "oxygen_bond_angstrom": 2.179, "share_of_its_oxygens_on_Si": 0.64, "share_of_its_oxygens_on_Hf": 0.36}, "Y": {"effective_coordination_number": 5.46, "oxygen_bond_angstrom": 2.281, "share_of_its_oxygens_on_Si": 0.34, "share_of_its_oxygens_on_Hf": 0.72}}, "Si_O_Si_bridges": 42, "oxygens_on_one_Si": 12, "O_O_bonds": 0}, "structure_from_the_learned_potentials": {"cell_angstrom": [10.5, 10.5, 29.0], "elements": "Si Si O O Si O O Si O Si Si Si O O O O Si Si O O O O Si O O O O O Si O Si O O O O O Si O Si O Si O O O O O O O O O Si O Si Si Si Si O Si O O O O O Si Si O O O O O O Si O O O O O O Hf O O O O O Hf O O Hf O Hf O O Hf O O O Hf Hf O Hf Hf O O Hf O O O O Hf Hf O Hf Hf Hf O O O O Hf O O O O O O O Hf O Hf Hf O O Hf O O O O Hf Hf Hf O Hf O O Y Lu Y O Y Y Y O O O O O O O O O O Y Lu O", "tags": "10011110111001011101001010100101101010011100011111101000111000010011101011221221211222222111112112122221121222212121111222111111212221212121112211111111111111111111", "positions_angstrom": [[4.357, 3.411, 11.346], [10.06, 7.42, 6.277], [2.42, 7.739, 7.415], [3.606, 8.086, 9.778], [1.318, 1.089, 12.001], [0.707, 3.47, 9.432], [7.476, 5.913, 10.166], [6.4, 3.985, 6.823], [6.342, 9.3, 11.475], [1.948, 5.138, 12.351], [7.586, 9.958, 10.706], [7.18, 6.887, 5.97], [9.618, 8.591, 7.328], [2.942, 3.8, 12.184], [2.889, 2.609, 8.339], [0.598, 9.447, 9.875], [10.432, 3.513, 10.821], [7.587, 4.432, 9.618], [6.654, 5.325, 5.88], [6.778, 9.744, 18.247], [2.307, 5.9, 5.619], [6.117, 7.909, 5.24], [6.712, 3.837, 13.588], [0.992, 3.598, 6.813], [4.135, 4.326, 9.997], [8.722, 7.001, 5.411], [7.922, 4.792, 13.14], [6.251, 1.048, 8.387], [8.091, 9.01, 7.693], [5.522, 3.618, 12.488], [3.432, 8.661, 8.265], [2.05, 0.93, 10.559], [0.138, 2.202, 11.754], [0.709, 1.144, 8.261], [6.49, 3.322, 10.008], [4.889, 4.062, 7.393], [8.493, 2.183, 15.414], [2.571, 5.163, 8.094], [4.986, 8.916, 5.865], [2.927, 8.815, 12.282], [1.544, 0.113, 9.233], [8.949, 9.765, 11.492], [0.806, 8.001, 5.373], [0.138, 6.085, 7.038], [6.625, 2.439, 6.242], [7.339, 7.48, 13.061], [7.245, 1.025, 10.708], [8.301, 3.474, 16.392], [7.384, 2.422, 14.205], [8.924, 3.886, 10.432], [3.505, 7.652, 11.357], [2.778, 10.134, 8.258], [10.429, 9.12, 11.361], [1.266, 2.675, 8.148], [3.678, 4.028, 8.459], [6.469, 0.862, 6.762], [2.569, 6.331, 11.5], [5.972, 8.321, 12.713], [4.662, 1.896, 10.701], [7.447, 4.266, 8.022], [7.717, 10.283, 6.706], [4.834, 8.659, 7.471], [3.55, 8.438, 5.178], [6.095, 1.772, 9.878], [1.484, 5.181, 6.868], [7.299, 7.582, 7.456], [0.449, 4.781, 11.716], [7.831, 9.379, 9.224], [0.692, 10.13, 12.442], [5.354, 0.035, 5.837], [4.94, 7.251, 12.032], [2.321, 7.546, 5.8], [2.114, 0.789, 15.901], [6.199, 4.295, 20.279], [3.632, 4.336, 23.771], [6.078, 7.83, 23.818], [10.076, 1.898, 15.154], [6.397, 6.078, 22.006], [7.514, 0.83, 22.286], [10.092, 4.585, 19.199], [3.676, 6.075, 21.81], [2.655, 7.269, 16.209], [4.707, 7.777, 19.186], [8.931, 9.578, 21.809], [7.515, 4.329, 22.292], [8.885, 7.83, 23.767], [3.631, 0.831, 23.761], [2.266, 7.827, 22.288], [6.073, 0.826, 23.811], [2.777, 4.28, 17.903], [6.973, 0.809, 20.255], [1.724, 9.673, 18.085], [0.585, 9.503, 19.802], [7.398, 8.171, 16.248], [8.879, 0.832, 23.763], [4.138, 9.479, 17.045], [3.02, 8.039, 18.02], [10.179, 6.078, 23.395], [9.409, 5.973, 15.456], [2.266, 4.329, 22.292], [4.931, 9.576, 23.39], [6.396, 2.58, 22.004], [1.151, 9.579, 22.008], [9.45, 4.912, 17.292], [1.361, 0.837, 20.296], [6.076, 4.325, 23.822], [9.979, 7.805, 19.986], [8.925, 2.583, 21.81], [4.928, 6.077, 23.398], [2.263, 0.83, 22.291], [3.676, 2.586, 21.812], [0.698, 6.22, 19.707], [7.517, 7.828, 22.292], [5.492, 2.387, 19.946], [1.147, 6.078, 22.001], [10.376, 6.804, 17.65], [4.772, 5.221, 17.942], [2.01, 8.028, 20.108], [0.647, 2.674, 19.757], [8.883, 4.336, 23.768], [3.679, 9.576, 21.806], [1.146, 2.579, 22.001], [4.44, 0.487, 19.433], [7.066, 7.786, 20.119], [4.121, 2.817, 18.559], [1.722, 2.434, 18.099], [3.434, 0.935, 17.556], [9.581, 9.921, 18.341], [10.178, 9.578, 23.397], [5.996, 6.0, 19.301], [0.828, 7.826, 23.818], [0.822, 0.83, 23.819], [4.928, 2.579, 23.397], [6.694, 2.479, 18.358], [0.826, 4.326, 23.818], [1.936, 4.286, 20.166], [3.635, 7.829, 23.76], [5.665, 9.442, 19.873], [10.177, 2.579, 23.395], [0.902, 6.617, 15.56], [3.384, 3.576, 16.117], [7.992, 0.971, 18.413], [6.402, 9.577, 21.998], [8.925, 6.08, 21.809], [8.41, 7.991, 18.266], [6.034, 9.813, 16.038], [0.17, 10.404, 16.404], [5.386, 9.067, 14.053], [5.575, 3.431, 16.673], [1.692, 2.893, 14.992], [2.532, 9.667, 14.134], [8.038, 0.821, 16.277], [1.623, 5.39, 13.939], [0.924, 4.594, 16.563], [2.28, 6.151, 18.492], [10.323, 7.587, 11.721], [6.061, 4.623, 14.875], [9.545, 2.01, 18.851], [5.007, 1.294, 16.394], [0.684, 8.691, 15.139], [2.22, 1.369, 13.306], [7.389, 6.455, 14.99], [8.694, 6.235, 11.805], [7.603, 5.844, 18.04]]}, "structure_after_r2SCAN": {"cell_angstrom": [10.5, 10.5, 29.0], "elements": "Si Si O O Si O O Si O Si Si Si O O O O Si Si O O O O Si O O O O O Si O Si O O O O O Si O Si O Si O O O O O O O O O Si O Si Si Si Si O Si O O O O O Si Si O O O O O O Si O O O O O O Hf O O O O O Hf O O Hf O Hf O O Hf O O O Hf Hf O Hf Hf O O Hf O O O O Hf Hf O Hf Hf Hf O O O O Hf O O O O O O O Hf O Hf Hf O O Hf O O O O Hf Hf Hf O Hf O O Y Lu Y O Y Y Y O O O O O O O O O O Y Lu O", "tags": "10011110111001011101001010100101101010011100011111101000111000010011101011221221211222222111112112122221121222212121111222111111212221212121112211111111111111111111", "positions_angstrom": [[4.298, 3.329, 11.271], [10.06, 7.42, 6.277], [2.42, 7.739, 7.415], [3.606, 8.09, 9.767], [1.438, 0.962, 11.964], [0.77, 3.474, 9.448], [7.668, 5.794, 10.134], [6.4, 3.985, 6.823], [6.316, 9.13, 11.373], [1.908, 5.086, 12.201], [7.564, 9.888, 10.707], [7.18, 6.887, 5.97], [9.618, 8.591, 7.328], [2.869, 3.721, 12.096], [2.889, 2.609, 8.339], [0.536, 9.442, 9.824], [10.441, 3.39, 10.803], [7.646, 4.301, 9.608], [6.654, 5.325, 5.88], [6.962, 9.606, 17.845], [2.307, 5.9, 5.619], [6.117, 7.909, 5.24], [6.751, 3.711, 13.35], [0.992, 3.598, 6.813], [4.147, 4.317, 9.982], [8.722, 7.001, 5.411], [7.991, 4.626, 12.935], [6.251, 1.048, 8.387], [8.091, 9.01, 7.693], [5.466, 3.522, 12.385], [3.432, 8.661, 8.265], [2.101, 0.846, 10.499], [0.289, 2.155, 11.783], [0.709, 1.144, 8.261], [6.485, 3.262, 9.995], [4.889, 4.062, 7.393], [8.596, 2.056, 15.017], [2.571, 5.163, 8.094], [4.986, 8.916, 5.865], [2.93, 8.635, 12.326], [1.522, 0.081, 9.197], [8.905, 9.652, 11.523], [0.806, 8.001, 5.373], [0.138, 6.085, 7.038], [6.625, 2.439, 6.242], [7.356, 7.298, 12.94], [7.156, 0.938, 10.771], [8.346, 3.34, 15.989], [7.406, 2.255, 13.888], [8.928, 3.56, 10.332], [3.478, 7.551, 11.296], [2.778, 10.134, 8.258], [10.43, 9.103, 11.334], [1.266, 2.675, 8.148], [3.678, 4.028, 8.459], [6.469, 0.862, 6.762], [2.52, 6.239, 11.307], [5.985, 8.088, 12.558], [4.606, 1.835, 10.62], [7.447, 4.266, 8.022], [7.717, 10.283, 6.706], [4.834, 8.659, 7.471], [3.55, 8.438, 5.178], [6.074, 1.718, 9.877], [1.484, 5.181, 6.868], [7.299, 7.582, 7.456], [0.366, 4.74, 11.651], [7.858, 9.393, 9.213], [0.683, 10.096, 12.391], [5.354, 0.035, 5.837], [4.922, 7.05, 11.9], [2.321, 7.546, 5.8], [2.238, 0.62, 15.621], [6.442, 4.122, 19.848], [3.806, 4.155, 23.339], [6.251, 7.649, 23.387], [10.181, 1.821, 14.763], [6.571, 5.897, 21.575], [7.688, 0.649, 21.855], [10.186, 4.43, 18.927], [3.85, 5.894, 21.379], [2.869, 7.303, 15.7], [4.912, 7.644, 18.742], [9.105, 9.397, 21.378], [7.688, 4.148, 21.861], [9.059, 7.649, 23.336], [3.805, 0.65, 23.33], [2.439, 7.646, 21.857], [6.246, 0.645, 23.38], [2.939, 4.117, 17.537], [7.208, 0.63, 19.843], [1.917, 9.476, 17.72], [0.782, 9.314, 19.396], [7.645, 8.081, 15.888], [9.052, 0.651, 23.331], [4.282, 9.355, 16.561], [3.228, 7.898, 17.601], [10.353, 5.897, 22.964], [9.571, 5.741, 15.157], [2.439, 4.148, 21.861], [5.104, 9.395, 22.958], [6.57, 2.399, 21.573], [1.325, 9.398, 21.577], [9.628, 4.593, 16.956], [1.408, 0.674, 19.899], [6.25, 4.144, 23.39], [10.162, 7.641, 19.608], [9.098, 2.402, 21.379], [5.102, 5.896, 22.966], [2.436, 0.649, 21.859], [3.849, 2.405, 21.38], [0.859, 6.065, 19.27], [7.691, 7.647, 21.86], [5.692, 2.214, 19.54], [1.32, 5.896, 21.57], [10.483, 6.557, 17.331], [4.904, 5.077, 17.593], [2.209, 7.809, 19.701], [0.778, 2.526, 19.323], [9.057, 4.155, 23.336], [3.852, 9.395, 21.374], [1.319, 2.398, 21.569], [4.639, 0.313, 19.033], [7.251, 7.616, 19.706], [4.326, 2.678, 18.197], [1.96, 2.232, 17.788], [3.594, 0.821, 17.182], [9.755, 9.797, 18.002], [10.352, 9.396, 22.966], [6.182, 5.839, 18.892], [1.001, 7.645, 23.386], [0.995, 0.649, 23.388], [5.101, 2.398, 22.966], [6.887, 2.29, 17.975], [1.0, 4.145, 23.387], [2.1, 4.141, 19.705], [3.808, 7.648, 23.329], [5.872, 9.282, 19.466], [10.35, 2.398, 22.964], [0.98, 6.532, 15.364], [3.533, 3.376, 15.781], [8.212, 0.825, 18.017], [6.575, 9.396, 21.567], [9.098, 5.899, 21.378], [8.605, 7.828, 17.873], [6.278, 9.728, 15.694], [0.248, 10.347, 15.992], [5.376, 8.835, 13.896], [5.737, 3.261, 16.338], [1.863, 2.774, 14.581], [2.998, 9.251, 14.316], [8.205, 0.67, 15.889], [1.679, 5.319, 13.789], [1.057, 4.329, 16.325], [2.389, 6.037, 17.928], [10.419, 7.561, 11.672], [6.123, 4.517, 14.631], [9.778, 1.989, 18.122], [5.18, 1.156, 16.035], [0.692, 8.497, 15.002], [2.47, 1.245, 13.138], [7.521, 6.231, 14.858], [8.855, 6.157, 11.75], [7.716, 5.695, 17.579]]}, "run_times": ["melt and quench of 2 cells with the learned potential PET-MAD, 64 runs (164 atoms): 2,551 to 5,134 s each on 4 vCPUs (AMD EPYC, Intel Xeon).", "r²SCAN relaxation, 128 runs (164 atoms): 140 to 786 s each on 16 vCPUs (AMD EPYC, Intel Xeon).", "HSE06 single point, 4 runs (164 atoms): 558 to 772 s each on 16 vCPUs (AMD EPYC)."]}